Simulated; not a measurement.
{"formula": "PbO", "space_group": "P6_3mc", "property": "relaxed structure and formation energy", "method": {"name": "r²SCAN+rVV10", "program": "dft", "known_error": "On layered crystals in our tests, it missed measured formation enthalpies by 0.08 eV per atom and volumes by 1.9% on average. Its competing phases and elements may have used any of our builds. Put on one zero, their energies agreed within 0.13 meV per atom in nine of ten, but about one magnetic run in fifty ended in another state."}, "notes": ["A learned potential took the relaxation's first steps, and DFT finished it. No distortion of lower symmetry was looked for, except any that an order of spins or orbitals brings, so the crystal may be unstable against one.", "The values with spin–orbit coupling rest on a further run, with no atom moved. All the others leave it out. In our tests on four compounds of Pb, formation energies lay 0.12 eV per atom below measured enthalpies on average without the coupling, and 0.03 below with it.", "The hull is built from a list of measured and predicted phases of these elements, in the same method. Most of those were relaxed by a learned potential and then loosely by DFT, which in a few left the potential's cell as it was.", "Without spin–orbit coupling, which lowers free atoms of Tl, Pb, Bi and Po, the cohesive energy is too high.", "A label such as Pb1 counts that element's sites, in the structure's order.", "The formation energy is relative to fcc Pb and O₂ molecules.", "The gap in r²SCAN+rVV10 is typically 20 to 30% too narrow, by our tests."], "structure": {"cell": {"a": 3.982, "c": 12.191}, "sites": [["Pb", "2a", 0, 0, 0], ["Pb", "2b", "1/3", "2/3", 0.2338], ["O", "2a", 0, 0, 0.1843], ["O", "2b", "1/3", "2/3", 0.05]], "relaxed_in": "r²SCAN+rVV10", "before_relaxation": {"source": "a calculated one from the Alexandria database", "space_group": "P6_3mc", "cell": {"a": 4.086, "c": 12.799}, "sites": [["Pb", "2a", 0, 0, 0], ["Pb", "2b", "1/3", "2/3", 0.2216], ["O", "2a", 0, 0, 0.1778], ["O", "2b", "1/3", "2/3", 0.0442]]}}, "values": {"formation_energy_eV_per_atom": -1.185, "energy_above_hull_meV_per_atom": 87, "cohesive_energy_eV_per_atom": 4.16, "band_gap_eV": 1.83, "gap_is_direct": false, "least_direct_gap_eV": 2.23, "density_g_per_cm3": 8.86, "volume_Å3_per_atom": 20.93, "magnetic_order": "none", "formation_energy_with_spin_orbit_eV_per_atom": -1.066, "band_gap_with_spin_orbit_eV": 1.82, "least_direct_gap_with_spin_orbit_eV": 2.2, "dimensions_of_bonding": 2, "is_polar": true, "nearest_neighbours_Å": {"Pb–O": 2.24}, "neighbours": {"Pb1": "4 O (1 at 2.25 and 3 at 2.38 Å) [PbO₄, all to one side, with angles of 75 and 114°]", "Pb2": "4 O (1 at 2.24 and 3 at 2.38 Å) [PbO₄, all to one side, with angles of 75 and 114°]", "O1": "4 Pb (1 at 2.25 and 3 at 2.38 Å)", "O2": "4 Pb (1 at 2.24 and 3 at 2.38 Å)"}, "shortest_distances_of_other_pairs_Å": {"Pb–Pb": 3.66}, "lowest_mixture_of_other_formulas": [{"formula": "Pb5O6", "space_group": "P2_1/c", "share_of_atoms": 0.917, "formation_energy_eV_per_atom": -1.172, "structure_is_by_analogy": true}, {"formula": "Pb", "share_of_atoms": 0.083}], "energy_above_that_mixture_meV_per_atom": -110}, "measured": ["Measured on PbO (phase not stated): band gap 2.0 eV (indirect).", "Measured on PbO (α-PbO litharge, tetragonal, P4/nmm): band gap 1.92 eV.", "Measured on PbO (phase not stated): band gap 2.76 eV.", "Measured on PbO (red, P4/nmm): cohesive energy 3.4214 eV per atom (0 K).", "Measured on PbO (phase not stated): cohesive energy 661.5 kJ/mol (298 K).", "Measured on PbO (phase not stated): cohesive energy 661.5 kJ/mol (standard enthalpy of atomisation at 298 K).", "Measured on PbO (litharge, P4/nmm): density 9.14 g/cm³ (printed as specific gravity).", "Measured on PbO (phase not stated): density 9.6 g/cm³.", "Measured on PbO (red, tetragonal (litharge), P4/nmm): density 9.35 g/cm³ (303 K, X-ray).", "Measured on PbO (β (yellow)): formation enthalpy -51.94 kcal/mol (298 K).", "Measured on PbO (P4/nmm): formation enthalpy -219.2 kJ/mol (red form).", "Measured on PbO (phase not stated): formation enthalpy -217.32 kJ/mol (298.15 K).", "Measured on PbO (P4/nmm): smallest direct gap 2.84 eV (300 K, optical absorption).", "Measured on PbO (P4/nmm): volume 19.84 Å³/atom (diffraction).", "Measured on PbO (P4/nmm): volume 19.68 Å³/atom (77 K, diffraction).", "Measured on PbO (P4/nmm): volume 19.64 Å³/atom (diffraction)."], "notes_on_the_results": {"notes": ["Through its 4 O, each Pb shares edges with 3 Pb, and corners with 6 Pb (Pb–O–Pb 114°).", "The strongest bonds, judged by their lengths, form layers, and the shortest contact between those is Pb–O at 3.85 Å.", "The crystal lies 87 meV per atom above another structure of this formula, a measured one (COD 9012701) in space group P4/nmm. That structure has a formation energy of −1.271 eV per atom and 19.9 Å³ per atom, and is listed with 4 atoms in its primitive cell. On its own mesh of k-points, that structure's gap is 1.6 eV in r²SCAN+rVV10.", "No moments survive from a start with parallel spins.", "The band gap is indirect, from Γ to M. The least direct gap lies at M."]}, "run_times": {"relaxation_and_ground_state": ["The learned potential PET-MAD, first guess at the structure, which DFT may not use (8 atoms): 9 s on 4 vCPUs (Intel Xeon).", "r²SCAN+rVV10 single point, 2 runs (8 atoms): 6 s (50 k-points) and 9 s (72 k-points, spin-polarised) on 4 vCPUs (AMD EPYC).", "r²SCAN+rVV10 relaxation (8 atoms, 72 k-points, 7 steps): 18 s on 4 vCPUs (AMD EPYC).", "r²SCAN+rVV10 relaxation (8 atoms, 300 k-points, 2 steps): 7 s on 16 vCPUs (AMD EPYC).", "r²SCAN+rVV10 single point with band energies, 2 runs (8 atoms, 72 k-points): 9 s (bands at 19 k-points) and 14 s (bands at 63 k-points) on 4 vCPUs (AMD EPYC).", "r²SCAN+rVV10+SOC single point with band energies (8 atoms, 50 k-points, bands at 9 k-points): 15 s on 4 vCPUs (AMD EPYC).", "Together these used 7.2 vCPU-minutes."]}}